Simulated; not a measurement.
{"formula": "RbFeRu2O8", "space_group": "C2/m", "property": "electric field gradients and quadrupole couplings", "method": {"name": "r²SCAN+U (U = 2.5 eV on Fe)", "program": "dft", "known_error": "In our tests on 74 crystals, none a known magnet or with a U, 83 quadrupole couplings lay typically 10% from the measured ones, but small ones can be far off, and in four salts with nearly degenerate d orbitals Fe's Mössbauer splittings were mostly 1.6 to 3 times too large."}, "notes": ["The gradients are for atoms at rest. Vzz is the tensor's principal value of largest size. A coupling is the size of eQVzz/h, for the isotope's tabulated quadrupole moment Q (Stone, IAEA, INDC(NDS)-0833, 2021). A site's number counts its element's sites in the structure's order.", "The gradients are those of the magnetic state, whose order, uneven filling of the orbitals or slight distortion can give a site a gradient or an asymmetry that the structure's symmetry forbids. Where it makes a site's atoms differ, the largest is given. An NQR line leaves out the hyperfine field of that order, which would split it.", "The remaining notes are on the crystal's structure and ground state.", "r²SCAN+U can choose the wrong magnetic order, or give one to a crystal that really has none."], "caution": "Some of these results are doubtful; see the notes after them.", "structure": {"cell": {"a": 8.431, "b": 5.732, "c": 8.147, "beta": 97.92}, "sites": [["Rb", "2a", 0, 0, 0], ["Fe", "2c", 0, 0, 0.5], ["Ru", "4i", 0.3892, 0, 0.7016], ["O", "4i", 0.2344, 0, 0.5299], ["O", "4i", 0.3201, 0, 0.891], ["O", "8j", -0.0038, 0.244, 0.3201]], "relaxed_in": "r²SCAN+U (U = 2.5 eV on Fe)", "starting_structure": "a calculated one from the Alexandria database"}, "values": {"sites": {"Rb": {"Vzz_1e21_V_per_m2": -6.04, "asymmetry": 0.11, "Vzz_axis": "at 37° to its shortest bond (to O)", "isotope": "87Rb", "quadrupole_coupling_size_MHz": 19.5, "highest_NQR_line_MHz": 9.78}, "Fe": {"Vzz_1e21_V_per_m2": -2.53, "asymmetry": 1.0}, "Ru": {"Vzz_1e21_V_per_m2": 5.29, "asymmetry": 0.37, "isotope": "101Ru", "quadrupole_coupling_size_MHz": 58.9, "highest_NQR_line_MHz": 17.2}, "O1": {"Vzz_1e21_V_per_m2": 9.39, "asymmetry": 0.27, "isotope": "17O", "quadrupole_coupling_size_MHz": 5.81, "highest_NQR_line_MHz": 1.72}, "O2": {"Vzz_1e21_V_per_m2": 8.13, "asymmetry": 0.21, "isotope": "17O", "quadrupole_coupling_size_MHz": 5.03, "highest_NQR_line_MHz": 1.5}, "O3": {"Vzz_1e21_V_per_m2": 9.37, "asymmetry": 0.19, "isotope": "17O", "quadrupole_coupling_size_MHz": 5.8, "highest_NQR_line_MHz": 1.73}}}, "ground_state": {"method": "r²SCAN+U", "program": "dft", "energy_above_hull_meV_per_atom": 91, "magnetic_order": "antiferromagnetic", "kind_of_order_is_decided_in_this_method": false}, "notes_on_the_results": {"notes": ["Where the asymmetry is near 1, Vzz's sign and axis say little.", "The remaining notes are on the crystal's structure and ground state.", "The magnetic order is undecided, since the lowest states are too close to rank with confidence.", "The gap depends on the order: in r²SCAN+U and on the same k-points, another state, with a net moment of 1.0 μB per formula unit, has a gap that is 0.06 eV narrower.", "The crystal has moments on Ru, which has no U, and in our tests on such compounds the gap in r²SCAN+U was typically a third of HSE06's.", "The ground state leaves out spin–orbit coupling, which is strong on Ru, and can change or remove the moments, and with them the order and any gap."]}, "run_times": {"this_property": ["r²SCAN+U single point with electric field gradients (24 atoms, 98 k-points, spin-polarised): 37 s on 16 vCPUs (Intel Xeon)."]}}